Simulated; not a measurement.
{"formula": "C4H10CdCl4F6N2", "space_group": "C2/c", "property": "relaxed structure and formation energy", "method": {"name": "r²SCAN+rVV10", "program": "dft", "known_error": "On molecular and organic crystals with hydrogen in our tests, none with a Hubbard U, it put 14 formation energies 0.1 eV per atom below their measured enthalpies, and made volumes 5% too small, on average. Its competing phases and elements may have used any of our builds. Put on one zero, their energies agreed within 0.13 meV per atom in nine of ten, but about one magnetic run in fifty ended in another state."}, "notes": ["The hull is built from a list of measured and predicted phases of these elements, in the same method. Most of those were relaxed by a learned potential and then loosely by DFT, which in a few left the potential's cell as it was.", "The formation energy leaves out zero-point energy, which matters with so much hydrogen, and in our tests those of compounds rich in N–H bonds lay 0.06 to 0.19 eV per atom below their measured enthalpies.", "An organic compound can lie far above the hull and still keep, since its bonds change only over high barriers.", "The groups are judged by their atoms' distances, and leave out bonds to metals.", "A label such as H1 counts that element's sites, in the structure's order.", "The formation energy is relative to N₂ molecules, H₂ molecules, hcp Cd, graphite, Cl₂ molecules and F₂ molecules.", "Our list of phases has no other structure of this formula, so none was compared.", "The gap in r²SCAN+rVV10 is typically 20 to 30% too narrow, by our tests."], "structure": {"cell": {"a": 24.535, "b": 7.187, "c": 7.309, "beta": 87.7}, "sites": [["N", "8f", 0.1491, 0.2249, 0.4721], ["H", "8f", 0.094, 0.2208, 0.7002], ["H", "8f", 0.103, 0.4422, 0.5934], ["H", "8f", 0.1506, 0.2569, 0.3338], ["H", "8f", 0.1519, 0.0807, 0.482], ["H", "8f", 0.1831, 0.2826, 0.5305], ["Cd", "4c", 0.25, 0.25, 0], ["C", "8f", 0.05, 0.2609, 0.4556], ["C", "8f", 0.0991, 0.2933, 0.5697], ["Cl", "8f", 0.1459, 0.2088, 0.0286], ["Cl", "8f", 0.2374, 0.442, 0.6951], ["F", "8f", 0.004, 0.2997, 0.5518], ["F", "8f", 0.0471, 0.0843, 0.3962], ["F", "8f", 0.0521, 0.3708, 0.3061]], "relaxed_in": "r²SCAN+rVV10", "before_relaxation": {"source": "a measured one from the Crystallography Open Database", "space_group": "C2/c", "cell": {"a": 25.831, "b": 7.326, "c": 7.349, "beta": 90}, "sites": [["N", "8f", 0.1533, 0.2306, 0.4635], ["H", "8f", 0.1065, 0.2565, 0.68], ["H", "8f", 0.1102, 0.4352, 0.5635], ["H", "8f", 0.1503, 0.2493, 0.3443], ["H", "8f", 0.1559, 0.1115, 0.4852], ["H", "8f", 0.1814, 0.2871, 0.5046], ["Cd", "4c", 0.25, 0.25, 0], ["C", "8f", 0.0589, 0.2555, 0.4649], ["C", "8f", 0.1074, 0.3033, 0.5566], ["Cl", "8f", 0.1525, 0.2055, 0.0186], ["Cl", "8f", 0.2376, 0.4476, 0.6989], ["F", "8f", 0.0179, 0.3057, 0.5546], ["F", "8f", 0.0551, 0.0877, 0.4186], ["F", "8f", 0.056, 0.3462, 0.3053]]}}, "values": {"formation_energy_eV_per_atom": -1.009, "energy_above_hull_meV_per_atom": 91, "cohesive_energy_eV_per_atom": 3.81, "band_gap_eV": 4.38, "gap_is_direct": true, "least_direct_gap_eV": 4.38, "density_g_per_cm3": 2.34, "volume_Å3_per_atom": 11.92, "magnetic_order": "none", "covalent_groups_of_non_metals_per_formula_unit": {"C2H5F3N": 2}, "dimensions_of_bonding": 2, "is_polar": false, "nearest_neighbours_Å": {"N–H": 1.04, "H–C": 1.09, "C–F": 1.34, "H–Cl": 2.11, "Cd–Cl": 2.57}, "neighbours": {"N": "3 H at 1.04 Å and 1 C at 1.48 Å", "H1 and H2": "1 C at 1.09 Å", "H3": "1 N at 1.04 Å, facing 1 Cl at 2.27 Å (N–H···Cl 158°)", "H4 and H5": "1 N at 1.04 Å, facing 1 Cl at 2.11 to 2.16 Å (N–H···Cl 165 to 171°)", "Cd": "6 Cl (2 at 2.57, 2 at 2.64 and 2 at 2.65 Å) [CdCl₆ octahedron]", "C1": "3 F (2 at 1.34 and 1 at 1.35 Å) and 1 C at 1.51 Å", "C2": "2 H at 1.09 Å (110° apart), 1 N at 1.48 Å and 1 C at 1.51 Å (N–C–C 110°)", "Cl1": "1 H at 2.11 Å (bonded to another atom) and 1 Cd at 2.57 Å", "Cl2": "1 H at 2.16 Å (bonded to another atom) and 2 Cd at 2.64 and 2.65 Å (Cd–Cl–Cd 151°)", "F1, F2 and F3": "1 C at 1.34 to 1.35 Å"}, "lowest_mixture_of_other_formulas": [{"formula": "NH4CdCl3", "space_group": "Pnma", "share_of_atoms": 0.333, "formation_energy_eV_per_atom": -0.954, "structure_is_from": "the Materials Project"}, {"formula": "NH4(HF)3F", "space_group": "R3c", "share_of_atoms": 0.222, "formation_energy_eV_per_atom": -1.365, "structure_is_from": "the Materials Project"}, {"formula": "CF4", "space_group": "C2/c", "share_of_atoms": 0.185, "formation_energy_eV_per_atom": -2.036, "structure_is_from": "the Materials Project"}, {"formula": "C", "share_of_atoms": 0.111}, {"formula": "NH4(HCl)3Cl", "space_group": "R3c", "share_of_atoms": 0.074, "formation_energy_eV_per_atom": -0.674, "structure_is_by_analogy": true}, {"formula": "NH4Cl", "space_group": "P-43m", "share_of_atoms": 0.074, "formation_energy_eV_per_atom": -0.706, "structure_is_from": "the Materials Project"}], "energy_above_that_mixture_meV_per_atom": 91}, "measured": ["Measured at 293 K: a = 25.831 Å, b = 7.326 Å, c = 7.349 Å and β = 90.00° (Song et al., ACS Omega, 2020; COD 4517507). The relaxed volume is 7.4% smaller. In the measured cell, the relaxed fractional coordinates put the farthest atom 0.44 Å from its measured place. One C atom's nearest C in the measured crystal lies at 1.47 Å, and in the relaxed one those two lie 1.51 Å apart. One C atom's 3 nearest F in the measured crystal lie at a mean of 1.31 Å, and in the relaxed one the same atoms lie at a mean of 1.34 Å. Either the calculation or the measurement may be at fault, since published coordinates are often much less sure than the cell.", "Measured: volume 12.88 Å³/atom (293 K, diffraction)."], "notes_on_the_results": {"notes": ["DFT reaches this structure both by itself and after a learned potential has taken the relaxation's first steps. No distortion of lower symmetry was looked for, except any that an order of spins or orbitals brings, so the crystal may be unstable against one.", "Its volume ends 7% smaller than in the measured structure from which it began. The calculation leaves out thermal and zero-point expansion.", "Through its 6 Cl, Cd shares corners with 4 Cd (Cd–Cl–Cd 151°). That count leaves out N, C and F.", "The strongest bonds, judged by their lengths, form layers and separate C₂H₅NF₃ groups, and the shortest contact between those is H–Cl at 2.11 Å. Between atoms other than H it is F–F at 2.72 Å.", "The relaxed crystal is itself among the listed phases, and the Materials Project or the COD lists a sample in its space group.", "No moments survive from a start with parallel spins.", "The band gap is direct, at Γ."]}, "run_times": {"relaxation_and_ground_state": ["The learned potential PET-MAD, first guess at the structure, which DFT may not use (54 atoms): 35 s on 4 vCPUs (AMD EPYC).", "r²SCAN+rVV10 single point, 2 runs (54 atoms, spin-polarised): 13 s (15 k-points) and 16 s (20 k-points) on 16 vCPUs (AMD EPYC).", "r²SCAN+rVV10 relaxation, 4 runs (54 atoms): from 12 s (15 k-points, 4 steps) to 37 s (20 k-points, 10 steps) on 16 vCPUs (AMD EPYC), summing to 92 s.", "r²SCAN+rVV10 single point with band energies, 2 runs (54 atoms, 25 k-points): 14 s (bands at 12 k-points) and 25 s (bands at 48 k-points) on 16 vCPUs (AMD EPYC).", "Together these used 45 vCPU-minutes."]}}